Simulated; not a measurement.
{"formula": "La8RuIr5", "space_group": "I-4", "property": "electric field gradients and quadrupole couplings", "method": {"name": "r²SCAN", "program": "dft", "known_error": "These runs use's own PAW data, which differ from the ground state's."}, "notes": ["The gradients are for atoms at rest. Vzz is the tensor's principal value of largest size. A coupling is the size of eQVzz/h, for the isotope's tabulated quadrupole moment Q (Stone, IAEA, INDC(NDS)-0833, 2021). A site's number counts its element's sites in the structure's order.", "Spin–orbit coupling is left out, which can move the gradients at and beside Ir. In our tests it moved some heavy elements' by next to nothing, and Bi's in Bi₂Se₃ by over half."], "caution": "Some of these results are doubtful; see the notes after them.", "values": {"sites": {"La1": {"Vzz_1e21_V_per_m2": -3.72, "asymmetry": 0.91, "isotope": "139La", "quadrupole_coupling_size_MHz": 18.5, "highest_NQR_line_MHz": 3.61}, "La2": {"Vzz_1e21_V_per_m2": -3.28, "asymmetry": 0.24, "isotope": "139La", "quadrupole_coupling_size_MHz": 16.3, "highest_NQR_line_MHz": 3.48}, "Ru": {"Vzz_1e21_V_per_m2": -9.5, "asymmetry": 0.0, "isotope": "101Ru", "quadrupole_coupling_size_MHz": 106, "highest_NQR_line_MHz": 31.7}, "Ir1": {"Vzz_1e21_V_per_m2": -22.9, "asymmetry": 0.0, "Vzz_axis": "along c", "isotope": "191Ir", "quadrupole_coupling_size_MHz": 452, "highest_NQR_line_MHz": 226}, "Ir2": {"Vzz_1e21_V_per_m2": -22.4, "asymmetry": 0.07, "Vzz_axis": "at right angles to c", "isotope": "191Ir", "quadrupole_coupling_size_MHz": 442, "highest_NQR_line_MHz": 221}}}, "structure": {"cell": {"a": 8.949, "c": 9.025}, "sites": [["La", "8g", 0.0534, 0.3032, 0.9347], ["La", "8g", 0.0596, 0.1935, 0.3208], ["Ru", "2a", 0, 0, 0], ["Ir", "2c", 0, 0.5, 0.25], ["Ir", "8g", 0.1232, 0.2476, 0.6275]], "relaxed_in": "r²SCAN", "starting_structure": "a calculated one from the Alexandria database"}, "ground_state": {"method": "r²SCAN", "program": "dft", "energy_above_hull_meV_per_atom": 24, "magnetic_order": "none"}, "notes_on_the_results": {"notes": ["By Löwdin's projections in the DFT code, Ir1's d orbitals hold 8.20 electrons, and dxy + dx²−y² − (dxz + dyz)/2 − dz² is −0.06, with z along the axis of Vzz; Ir2's d orbitals hold 8.20 electrons, and dxy + dx²−y² − (dxz + dyz)/2 − dz² is −0.06, with z along the axis of Vzz. These counts move charge from anions to cations, so they compare only between sites with like neighbours, and to about 0.03 electron. A positive imbalance makes Vzz more positive, but uneven p orbitals, which aren't counted, often outweigh it.", "The gradient at Ir1 and Ir2 is less sure than the known error says.", "At La1, La2 and Ru, a coarser mesh of k-points may change the gradient by up to a quarter, or by 0.04 × 10²¹ V/m² where it is small.", "Where the asymmetry is near 1, Vzz's sign and axis say little."]}, "run_times": {"this_property": ["r²SCAN single point with electric field gradients (14 atoms, 500 k-points): 3.1 min on 4 vCPUs (Intel Xeon).", "r²SCAN single point with electric field gradients on a coarser k-mesh as a check (14 atoms, 256 k-points): 3.0 min on 4 vCPUs (Intel Xeon).", "r²SCAN single point (14 atoms, 256 k-points): 29 s on 16 vCPUs (AMD EPYC).", "Together these used 32 vCPU-minutes."]}}